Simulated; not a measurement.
{"formula": "GaAlN2", "space_group": "Pmc2_1", "property": "band gap", "method": {"name": "HSE06, without phonons or spin–orbit coupling, but for the values that name the coupling", "program": "dft"}, "values": {"band_gap_eV": 4.38, "gap_type": "direct", "valence_top_at": "Γ", "conduction_bottom_at": "Γ", "least_direct_gap_eV": 4.38, "band_gap_with_spin_orbit_eV": 4.38}, "structure": {"cell": {"a": 3.145, "b": 5.438, "c": 5.093}, "sites": [["Ga", "2a", 0, 0.1683, 0], ["Al", "2b", 0.5, 0.3342, 0.4995], ["N", "2a", 0, 0.1734, 0.385], ["N", "2b", 0.5, 0.3404, 0.8712]], "relaxed_in": "r²SCAN", "starting_structure": "an ordered model of a disordered alloy, made by putting other elements into a structure from the Materials Project or the Crystallography Open Database and relaxing it with the learned potential PET-OMat"}, "ground_state": {"method": "r²SCAN", "program": "dft", "energy_above_hull_meV_per_atom": 3, "band_gap_eV": 3.56, "magnetic_order": "none"}, "notes_on_the_results": {"notes": ["Spin–orbit coupling doesn't change the gap in r²SCAN on this structure, and so is taken not to change HSE06's."], "on_the_method": {"known_error": "In our tests on crystals other than halides to which it gave 4 to 6 eV, HSE06 missed 14 measured band gaps by 0.4 eV on average, nearly always too narrow, and 28 edges of absorption by as much, either way."}}, "run_times": {"this_property": ["HSE06 single point with band energies (8 atoms, 72 k-points, bands at 1 k-point): 7 s on 16 vCPUs (AMD EPYC).", "r²SCAN+SOC single point with band energies (8 atoms, 108 k-points, with a search for the band edges over many further k-points): 11 s on 16 vCPUs (AMD EPYC).", "Together these used 4.8 vCPU-minutes.", "Of these, the runs added for a study of the band edges with spin–orbit coupling (methods run: r²SCAN+SOC) used 2.9 vCPU-minutes.", "A calculation may also rest on runs that weren't added for it."]}}